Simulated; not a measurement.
{"title": "NH₃(g) → NH₂* + H*, at the two atoms of one dimer (bare Ge and bare Sn) on Ge(001)-2×1", "sort": "dissociative adsorption", "process": "epitaxy on Ge from the vapour, or its doping, pretreatment or contamination", "equation": "NH₃(g) → NH₂* + H*", "surface": "Ge(001)-2×1: rows of dimers, eight to a cell. It is clean. The site is the two atoms of one dimer (Ge and Sn), which are bare. In the equation, * marks a group on the surface.", "molecules": ["ammonia"], "series": [{"series": "dissociative adsorption, as the site's atoms change (reaction: NH₃(g) → NH₂* + H*; crystal: Ge; face: (001)-2×1; cover of the other sites: none; site: the two atoms of one dimer)", "what_changes": "the site's atoms", "here": "at the two atoms of one dimer (bare Ge and bare Sn)"}, {"series": "dissociative adsorption, as the reaction changes (crystal: Ge; face: (001)-2×1; cover of the other sites: none; at the two atoms of one dimer (bare Ge and bare Sn))", "what_changes": "the reaction", "here": "NH₃(g) → NH₂* + H*"}, {"series": "dissociative adsorption, as the cover of the other sites changes (reaction: NH₃(g) → NH₂* + H*; crystal: Ge; face: (001)-2×1; at the two atoms of one dimer (bare Ge and bare Sn))", "what_changes": "the cover of the other sites", "here": "none"}, {"series": "dissociative adsorption, as the site changes (reaction: NH₃(g) → NH₂* + H*; crystal: Ge; face: (001)-2×1; cover of the other sites: none; site's atoms: Ge and Sn)", "what_changes": "the site", "here": "at the two atoms of one dimer (bare Ge and bare Sn)"}], "method": {"slab": "The slab has 7 atomic layers, and was built at the bulk's r²SCAN+rVV10 lattice constants. Its lowest two layers are held, as is the underside's ending of H. The top's reconstruction and cover were chosen, and weren't tested against others. For this record DFT relaxed all but the 64 held atoms of the slab's 144 (SnGe₁₁₁H₃₂), in a periodic cell of 16.00 by 16.00 Å at 90° (2.56 nm²) that is 25 Å high.", "dft": "Plane-wave PAW DFT in our DFT code, with a cutoff of 510 eV (around which the plane waves fade out), the single k-point (0.25, 0.25), Gaussian smearing of 0.02 eV and a dipole correction. Each gas is one molecule in a box, at the same cutoff. Structures were converged on r²SCAN+rVV10's own forces, to 0.03 eV/Å unless a doubt says otherwise, by our optimiser, in which a learned potential only chooses the next point. Each energy is then a single point with a search for lower electronic states, magnetic ones included. The values in HSE06-D3(BJ), rev-vdW-DF2 and RPBE are such single points on r²SCAN+rVV10's structures, and not those methods' own minima or saddles. RPBE has no dispersion term, so can put a state that dispersion binds, as it does a large adsorbed molecule, far too high. The values on a finer k-mesh are single points on the same structures. VASP 6.6.1 repeated r²SCAN+rVV10's single points, with its own PAW datasets and a cutoff of 600 eV.", "search": "Paths were searched with the potential PET-MAD (PET-MAD-S 1.6, learned from r²SCAN without spin), with D3(BJ) added. From 2 choices of reacting atoms it relaxed 197 poses with the bonds half made, tried to climb from 21 of them to saddles, and drove the bonds from 20 other starts, and found 41 paths, repeats included. The choices were of these sorts: NH₂ goes to the Ge atom and H to the Sn atom; NH₂ goes to the Sn atom and H to the Ge atom. Some of those tries were on this slab with its other bare atoms of group IV capped by H, since the potential can let them catch the fragments. A saddle from there was only a first guess on the bare slab. 3 of the lowest paths were then tried in DFT. The record gives one that runs downhill from the gas if there is one, and otherwise the lowest, preferring those without side reactions. Each saddle has a negative curvature in DFT, and was followed down on both sides. A lower path, or another reaction altogether, may exist. Any barrier between the gas and the path's start wasn't searched for in DFT.", "zero_point_terms": "They are harmonic, from the vibrations of 10 atoms at and around the reacting bonds, with all the others held. Each is for r²SCAN+rVV10's own states, and needn't suit a method whose value is between others.", "warnings": "The optimiser's points go through the program's interface for dynamics, which can warn of a trajectory's energy whenever the search jumps to an unrelated structure. A real change of electronic state at a given structure shows against its single point, and is then listed as a doubt."}, "known_errors": ["This sort of step missed our check against measurements. Against 3 measured activation energies of hydrides' and HCl's sticking on Si(001) and Ge(001), with zero-point terms added and the lowest of our mechanisms for each, r²SCAN+rVV10 was off by 0.33 eV on average (98% of their mean size), and too low in each. On the same structures the error was 0.26 eV (77%) in HSE06-D3(BJ), 0.21 eV (62%) in rev-vdW-DF2, 0.19 eV (57%) in RPBE. An apparent activation energy of sticking is only a rough measure of the saddle's energy from the gas.", "In 94 random steps of this kind, a second search with two to four times the tries found a path more than 0.1 eV lower, or one with no barrier, in 6, where barriers averaged 1.0 eV. Six slower ones hadn't ended, and neither search can find a mechanism that wasn't among its routes.", "On our structures, mostly of non-metals, VASP's single points repeated 133 of r²SCAN+rVV10's barriers to 0.008 eV on average (1% of their mean size), and 159 reaction energies to 0.012 eV (1%). A finer k-mesh moved such values by under 0.01 eV on average (under 1%), and by 0.17 eV at most.", "Energies are electronic ones, extrapolated to no smearing, with no zero-point, thermal or entropy terms and no spin–orbit coupling. They hold for this slab and coverage, and the slab's size wasn't varied for this case."], "reacting_bonds": {"site_and_mechanism": "NH₂ goes to the Ge atom and H to the Sn atom", "bonds_to_form": ["N145–Ge11", "H146–Sn12"], "bonds_to_break": ["N145–H146"]}, "outcome": "One saddle was found on the path.", "values": [{"quantity": "barrier", "definition": "The energy of the saddle less that of the adsorbed complex. The path itself starts 0.05 eV above the latter, and no barrier between those two was calculated.", "eV": {"r²SCAN+rVV10": 1.76, "HSE06-D3(BJ)": 1.89, "rev-vdW-DF2": 1.75, "RPBE": 1.81, "r²SCAN+rVV10 on a finer k-mesh": 1.76, "r²SCAN+rVV10 in VASP": 1.77}, "agreement": "The slab's 3 methods with dispersion span 0.14 eV, or 8% of r²SCAN+rVV10's value.", "zero_point_term_to_add_eV": {"r²SCAN+rVV10": -0.22}}, {"quantity": "saddle's energy from the gas", "definition": "The energy of the saddle less that of the reactants apart. It's negative where the saddle lies below the gas's level.", "eV": {"r²SCAN+rVV10": 0.5, "HSE06-D3(BJ)": 0.67, "rev-vdW-DF2": 0.72, "RPBE": 1.15, "r²SCAN+rVV10 on a finer k-mesh": 0.5, "r²SCAN+rVV10 in VASP": 0.5}, "agreement": "The slab's 3 methods with dispersion agree on the sign, and span 0.22 eV, or 44% of r²SCAN+rVV10's value. RPBE, without dispersion, has the same sign as r²SCAN+rVV10.", "zero_point_term_to_add_eV": {"r²SCAN+rVV10": -0.1}}, {"quantity": "reverse barrier", "definition": "The energy of the saddle less that of the path's end.", "eV": {"r²SCAN+rVV10": 1.12, "HSE06-D3(BJ)": 1.2, "rev-vdW-DF2": 0.99, "RPBE": 1.08, "r²SCAN+rVV10 on a finer k-mesh": 1.12, "r²SCAN+rVV10 in VASP": 1.11}, "agreement": "The slab's 3 methods with dispersion span 0.21 eV, or 19% of r²SCAN+rVV10's value.", "zero_point_term_to_add_eV": {"r²SCAN+rVV10": -0.02}}, {"quantity": "adsorption energy", "definition": "The energy of the adsorbed complex less that of the reactants apart. It's negative where the gas binds. In that state Ge11–N145 formed already, though none of the step's bonds has parted. Only places near the reacting sites were searched.", "eV": {"r²SCAN+rVV10": -1.26, "HSE06-D3(BJ)": -1.22, "rev-vdW-DF2": -1.03, "RPBE": -0.66, "r²SCAN+rVV10 on a finer k-mesh": -1.26, "r²SCAN+rVV10 in VASP": -1.26}, "agreement": "The slab's 3 methods with dispersion agree on the sign, and span 0.23 eV, or 18% of r²SCAN+rVV10's value. RPBE, without dispersion, has the same sign as r²SCAN+rVV10.", "zero_point_term_to_add_eV": {"r²SCAN+rVV10": 0.13}}, {"quantity": "reaction energy", "definition": "The energy of the path's end less that of the reactants apart. It's negative where the step releases energy. The product is the minimum in which this path ends, and may not be the lowest.", "eV": {"r²SCAN+rVV10": -0.62, "HSE06-D3(BJ)": -0.53, "rev-vdW-DF2": -0.26, "RPBE": 0.07, "r²SCAN+rVV10 on a finer k-mesh": -0.63, "r²SCAN+rVV10 in VASP": -0.61}, "agreement": "The slab's 3 methods with dispersion agree on the sign, and span 0.36 eV, or 58% of r²SCAN+rVV10's value. RPBE, without dispersion, has the opposite sign to r²SCAN+rVV10.", "zero_point_term_to_add_eV": {"r²SCAN+rVV10": -0.07}}, {"quantity": "reaction energy to the lowest product found", "definition": "The same equation's energy, to the lowest product of a separate search over sites and conformers, which a learned potential proposed and DFT relaxed. No path to that product was calculated. This case's series take this value. Its route or site, before it relaxed: NH₂ goes to the Ge atom and H to the Sn atom. In it Ge11 is bonded to N145, Ge27, Ge23 and Sn12; Sn12 is bonded to H146, Ge28, Ge24 and Ge11; N145 is bonded to H148, H147 and Ge11; H146 is bonded to Sn12.", "eV": {"r²SCAN+rVV10": -0.68, "HSE06-D3(BJ)": -0.58, "rev-vdW-DF2": -0.32, "RPBE": 0.03, "r²SCAN+rVV10 on a finer k-mesh": -0.68, "r²SCAN+rVV10 in VASP": -0.66}, "agreement": "The slab's 3 methods with dispersion agree on the sign, and span 0.36 eV, or 53% of r²SCAN+rVV10's value."}], "rate_constants": {"about": "log₁₀ of rates in s⁻¹ over one saddle at one site, by harmonic transition-state theory. Each takes its method's energies, and r²SCAN+rVV10's quantum vibrations of the atoms that the zero-point terms cover, with those under 50 cm⁻¹ raised to that. The spread is that of the methods with dispersion. It isn't the whole error, since tunnelling, other paths, anharmonic motion and the other atoms' entropy are left out. None is given where a barrier is too low for the theory, or from a molecule that the method binds by under 3kT. They haven't been checked against measurements, and aren't rates of growth or etching.", "tables": [{"of": "From the gas over the saddle. It's for a free site and an ideal gas at 1 Torr, and holds while adsorbed molecules mostly desorb again. None is given where they would mostly fill the site.", "rates": [{"celsius": 300, "log10_per_second": {"r²SCAN+rVV10": -1.5, "HSE06-D3(BJ)": -3.0, "rev-vdW-DF2": -3.5, "RPBE": -7.2}, "spread_in_decades": 2.0}, {"celsius": 400, "log10_per_second": {"r²SCAN+rVV10": -1.0, "HSE06-D3(BJ)": -2.2, "rev-vdW-DF2": -2.6, "RPBE": -5.8}, "spread_in_decades": 1.6}, {"celsius": 500, "log10_per_second": {"r²SCAN+rVV10": -0.5, "HSE06-D3(BJ)": -1.6, "rev-vdW-DF2": -2.0, "RPBE": -4.7}, "spread_in_decades": 1.5}]}, {"of": "From the adsorbed complex over the saddle. The molecule can desorb instead, so this doesn't rank gases by how readily they react.", "rates": [{"celsius": 300, "log10_per_second": {"r²SCAN+rVV10": -1.2, "HSE06-D3(BJ)": -2.3, "rev-vdW-DF2": -1.1, "RPBE": -1.7}, "spread_in_decades": 1.2}, {"celsius": 400, "log10_per_second": {"r²SCAN+rVV10": 0.8, "HSE06-D3(BJ)": -0.1, "rev-vdW-DF2": 0.9, "RPBE": 0.5}, "spread_in_decades": 1.0}, {"celsius": 500, "log10_per_second": {"r²SCAN+rVV10": 2.4, "HSE06-D3(BJ)": 1.5, "rev-vdW-DF2": 2.4, "RPBE": 2.0}, "spread_in_decades": 0.9}]}, {"of": "Backwards from the path's end over the saddle.", "rates": [{"celsius": 300, "log10_per_second": {"r²SCAN+rVV10": 2.4, "HSE06-D3(BJ)": 1.7, "rev-vdW-DF2": 3.6, "RPBE": 2.8}, "spread_in_decades": 1.9}, {"celsius": 400, "log10_per_second": {"r²SCAN+rVV10": 3.8, "HSE06-D3(BJ)": 3.2, "rev-vdW-DF2": 4.8, "RPBE": 4.1}, "spread_in_decades": 1.6}, {"celsius": 500, "log10_per_second": {"r²SCAN+rVV10": 4.9, "HSE06-D3(BJ)": 4.4, "rev-vdW-DF2": 5.8, "RPBE": 5.1}, "spread_in_decades": 1.4}]}]}, "states": {"about": "All of these are r²SCAN+rVV10's, unless a key names another method. An atom's number is its place in the cell, and a bonded neighbour is any atom within about 1.3 times the sum of the covalent radii, which at a saddle can be a mere contact. Energies count from the surface before the step, with any arriving gas far away. An imaginary wavenumber is from DFT's curvature along a direction that the optimiser's model gave, so its size is a lower limit. Stiff vibrations are the harmonic ones above 1300 cm⁻¹, of the atoms around the reacting bonds alone. Bader's charges are left out where their basins were doubtful, and on a slab with covalent bonds between like atoms, where their signs can mislead. Löwdin's are on another scale, and are too positive by the electrons that their orbitals miss, as their mean shows. A slab's gap and edges are those of the whole thin slab at its k-points, surface states and underside included, so they aren't the material's own. Those points omit Γ, so they can overstate even the slab's gap, and serve only to compare states. Where a molecule has no bound empty level, its LUMO is a state of its box. The dipole is the whole cell's, and is positive where its positive end is on top.", "in_order": [{"state": "the surface before the step", "is": "a minimum", "bonded_neighbours_Å": {"Ge11": "Ge27 2.43, Ge23 2.43, Sn12 2.74", "Sn12": "Ge24 2.72, Ge28 2.72, Ge11 2.74"}, "loewdin_charges_e": {"Ge11": 0.14, "Sn12": 0.09, "mean of all atoms": 0.03}, "gap_eV": {"r²SCAN+rVV10": 0.74, "HSE06-D3(BJ)": 1.09}, "band_edges_from_the_vacuum_eV": {"r²SCAN+rVV10": {"highest_filled": -5.12, "lowest_empty": -4.38}, "HSE06-D3(BJ)": {"highest_filled": -5.21, "lowest_empty": -4.12}}, "dipole_e_Å": -0.07}, {"state": "the arriving gas", "is": "a molecule of NH₃", "lengths_Å": {"N145–H146": 1.01}, "stiff_vibrations_per_cm": [1670, 1671, 3473, 3592, 3595], "bonded_neighbours_Å": {"N145": "H146 1.01, H147 1.01, H148 1.01", "H146": "N145 1.01"}, "loewdin_charges_e": {"N145": -0.82, "H146": 0.33, "mean of all atoms": 0.04}, "homo_lumo_gap_eV": {"r²SCAN+rVV10": 6.23, "HSE06-D3(BJ)": 6.76}}, {"state": "the adsorbed complex", "is": "a minimum off the path, the lowest that was found with the gas whole, which may lie at another site", "energy_eV": -1.26, "lengths_Å": {"N145–H146": 1.02, "N145–Ge11": 2.12, "H148–Ge11": 2.64}, "stiff_vibrations_per_cm": [1633, 1644, 3405, 3511, 3546], "bonded_neighbours_Å": {"Ge11": "N145 2.12, Ge27 2.46, Ge23 2.46, Sn12 2.78", "N145": "H146 1.02, H148 1.02, H147 1.02, Ge11 2.12", "H146": "N145 1.02", "H148": "N145 1.02"}, "loewdin_charges_e": {"Ge11": 0.18, "N145": -0.62, "H146": 0.37, "H148": 0.36, "mean of all atoms": 0.03}, "gap_eV": {"r²SCAN+rVV10": 0.73, "HSE06-D3(BJ)": 1.08}, "dipole_e_Å": 0.41}, {"state": "the path's start", "is": "a minimum", "energy_eV": -1.21, "lengths_Å": {"N145–Ge11": 2.13, "H146–Sn12": 3.75, "N145–H146": 1.02}}, {"state": "the saddle", "is": "a saddle", "energy_eV": 0.5, "lengths_Å": {"N145–Ge11": 1.95, "H146–Sn12": 1.89, "N145–H146": 1.67}, "angles_deg": {"H146–N145–Ge11": 89, "N145–H146–Sn12": 121}, "imaginary_wavenumber_per_cm": 1078, "stiff_vibrations_per_cm": [1529, 3456, 3565], "bonded_neighbours_Å": {"Ge11": "N145 1.95, Ge23 2.44, Ge27 2.44, Sn12 2.65", "Sn12": "H146 1.89, Ge28 2.63, Ge24 2.64, Ge11 2.65", "N145": "H148 1.02, H147 1.02, Ge11 1.95", "H146": "Sn12 1.89"}, "loewdin_charges_e": {"Ge11": 0.25, "Sn12": 0.16, "N145": -0.72, "H146": 0.08, "mean of all atoms": 0.03}, "gap_eV": {"r²SCAN+rVV10": 0.74, "HSE06-D3(BJ)": 1.09}, "dipole_e_Å": 0.14}, {"state": "the path's end", "is": "a minimum", "energy_eV": -0.62, "lengths_Å": {"N145–Ge11": 1.85, "H146–Sn12": 1.72, "N145–H146": 4.22}, "stiff_vibrations_per_cm": [1548, 1847, 3508, 3605], "bonded_neighbours_Å": {"Ge11": "N145 1.85, Ge23 2.46, Ge27 2.46, Sn12 2.70", "Sn12": "H146 1.72, Ge28 2.63, Ge24 2.63, Ge11 2.70", "N145": "H147 1.01, H148 1.01, Ge11 1.85", "H146": "Sn12 1.72"}, "loewdin_charges_e": {"Ge11": 0.37, "Sn12": 0.34, "N145": -0.81, "H146": -0.07, "mean of all atoms": 0.03}, "gap_eV": {"r²SCAN+rVV10": 0.72, "HSE06-D3(BJ)": 1.08}, "dipole_e_Å": -0.07}]}, "structures": {"about": "Positions in Å of the reacting groups and the atoms that hold them, with the vacuum along +z. The slab is periodic in its plane, so two bonded atoms may be printed a cell apart. The minima and saddles are r²SCAN+rVV10's.", "the path's start": "Ge11 8.74 8.00 15.16; Sn12 11.39 8.00 16.01; Ge23 8.09 5.88 14.08; Ge24 11.90 6.10 14.13; Ge27 8.09 10.11 14.08; Ge28 11.90 9.91 14.13; N145 7.51 8.00 16.90; H146 8.07 8.00 17.76; H147 6.92 7.17 16.91; H148 6.91 8.81 16.90", "the saddle": "Ge11 8.61 8.00 15.19; Sn12 11.23 8.00 15.61; Ge23 8.07 5.87 14.13; Ge24 11.94 5.97 14.09; Ge27 8.06 10.13 14.13; Ge28 11.94 10.03 14.09; N145 8.53 8.00 17.13; H146 10.20 8.00 17.19; H147 8.10 7.18 17.55; H148 8.11 8.83 17.54", "the path's end": "Ge11 8.46 8.00 15.34; Sn12 11.15 8.00 15.56; Ge23 8.09 5.90 14.12; Ge24 11.92 5.97 14.07; Ge27 8.09 10.10 14.12; Ge28 11.93 10.03 14.07; N145 7.71 8.00 17.03; H146 11.93 8.00 17.10; H147 7.14 7.18 17.22; H148 7.17 8.83 17.23"}, "run_times": ["relaxations with the learned potential PET-MAD and D3(BJ) (144 atoms): 32 s on 8 vCPUs (AMD EPYC).", "r²SCAN+rVV10 relaxation in our DFT code, with the learned potential PET-MAD choosing the steps, 8 runs (144 to 148 atoms): 85 to 682 s each on 16 vCPUs (AMD EPYC, Intel Xeon).", "r²SCAN+rVV10 single point in our DFT code, with a search for lower electronic states, 11 runs (144 to 148 atoms): 162 to 593 s each on 16 vCPUs (AMD EPYC, AMD EPYC 9755, Intel Xeon).", "search for the step's paths with the learned potential PET-MAD and D3(BJ), 2 runs (148 to 162 atoms): 739 to 1,568 s each on 16 vCPUs (AMD EPYC).", "r²SCAN+rVV10 relaxation of a molecule in our DFT code, with the learned potential PET-MAD choosing the steps (4 atoms): 12 s on 8 vCPUs (AMD EPYC).", "r²SCAN+rVV10 single point of a molecule in our DFT code, with a search for lower electronic states, 2 runs (4 atoms): 13 to 22 s each on 8 vCPUs (AMD EPYC, Intel Xeon).", "r²SCAN+rVV10 search for saddles and their ends in our DFT code, with the learned potential PET-MAD choosing the steps (148 atoms): 3,622 s on 16 vCPUs (Intel Xeon).", "search for the lowest product with the learned potential PET-MAD and D3(BJ) (148 atoms): 297 s on 16 vCPUs (Intel Xeon).", "rev-vdW-DF2 single point in our DFT code, with a search for lower electronic states, 2 runs (144 to 148 atoms): 163 to 181 s each on 16 vCPUs (AMD EPYC, Intel Xeon).", "RPBE single point in our DFT code, with a search for lower electronic states, 2 runs (144 to 148 atoms): 142 to 243 s each on 16 vCPUs (AMD EPYC).", "HSE06-D3(BJ) single point in our DFT code, with a search for lower electronic states (148 atoms): 40 s on one H100.", "r²SCAN+rVV10 single point in our DFT code, with a search for lower electronic states, 2 runs (144 to 148 atoms): 783 to 795 s each on 60 vCPUs (AMD EPYC, Intel Xeon).", "rev-vdW-DF2 single point of a molecule in our DFT code, with a search for lower electronic states (4 atoms): 10 s on 8 vCPUs (AMD EPYC).", "RPBE single point of a molecule in our DFT code, with a search for lower electronic states (4 atoms): 6 s on 8 vCPUs (AMD EPYC).", "HSE06-D3(BJ) single point of a molecule in our DFT code, with a search for lower electronic states (4 atoms): 11 s on 8 vCPUs (AMD EPYC).", "HSE06-D3(BJ) single point in our DFT code, with a search for lower electronic states (144 atoms): 32 s on one H200.", "rev-vdW-DF2 single points on 3 structures in our DFT code, with a search for lower electronic states (148 atoms): 731 s on 16 vCPUs (AMD EPYC).", "RPBE single points on 3 structures in our DFT code, with a search for lower electronic states (148 atoms): 696 s on 16 vCPUs (Intel Xeon).", "HSE06-D3(BJ) single points on 3 structures in our DFT code, with a search for lower electronic states (148 atoms): 115 s on one H100.", "r²SCAN+rVV10 single points on 3 structures in our DFT code, with a search for lower electronic states (148 atoms): 1,917 s on 60 vCPUs (AMD EPYC).", "r²SCAN+rVV10 force constants by finite differences in our DFT code, 4 runs (144 to 148 atoms): 1,208 to 7,111 s each on 16 vCPUs (AMD EPYC, Intel Xeon).", "r²SCAN+rVV10 force constants by finite differences in our DFT code (4 atoms): 40 s on 8 vCPUs (AMD EPYC)."]}